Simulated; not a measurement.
{"formula": "Ba2Zr3O8", "space_group": "C2/m", "property": "electric field gradients and quadrupole couplings", "method": {"name": "r²SCAN", "program": "dft", "known_error": "In our tests on 74 crystals, 83 quadrupole couplings of various elements lay typically 10% from the measured ones, and within 25% four times in five, though small ones can be far off."}, "notes": ["The gradients are for atoms at rest. Vzz is the tensor's principal value of largest size. A coupling is the size of eQVzz/h, for the isotope's tabulated quadrupole moment Q (Stone, IAEA, INDC(NDS)-0833, 2021). A site's number counts its element's sites in the structure's order.", "The remaining notes are on the crystal's structure and ground state.", "The gap in r²SCAN is typically 20 to 30% too narrow, by our tests."], "caution": "Some of these results are doubtful; see the notes after them.", "structure": {"cell": {"a": 12.541, "b": 6.629, "c": 5.563, "beta": 110.55}, "sites": [["Ba", "4i", 0.2814, 0, 0.8352], ["Zr", "2a", 0, 0, 0], ["Zr", "4h", 0, 0.2618, 0.5], ["O", "4i", 0.0912, 0, 0.4027], ["O", "4i", 0.3992, 0, 0.5273], ["O", "8j", 0.0957, 0.2146, 0.8858]], "relaxed_in": "r²SCAN", "starting_structure": "a guess, made by putting other elements into a known structure and scaling its cell"}, "values": {"sites": {"Ba": {"Vzz_1e21_V_per_m2": -12.9, "asymmetry": 0.33, "isotope": "137Ba", "quadrupole_coupling_size_MHz": 73.4, "highest_NQR_line_MHz": 37.4}, "Zr1": {"Vzz_1e21_V_per_m2": -10.8, "asymmetry": 0.66, "isotope": "91Zr", "quadrupole_coupling_size_MHz": 45.8, "highest_NQR_line_MHz": 12.8}, "Zr2": {"Vzz_1e21_V_per_m2": 10.7, "asymmetry": 0.33, "isotope": "91Zr", "quadrupole_coupling_size_MHz": 45.6, "highest_NQR_line_MHz": 13.4}, "O1": {"Vzz_1e21_V_per_m2": 2.24, "asymmetry": 0.78, "Vzz_axis": "along b", "isotope": "17O", "quadrupole_coupling_size_MHz": 1.39, "highest_NQR_line_MHz": 0.38}, "O2": {"Vzz_1e21_V_per_m2": 0.66, "asymmetry": 0.88, "Vzz_axis": "along b", "isotope": "17O", "quadrupole_coupling_size_MHz": 0.406, "highest_NQR_line_MHz": 0.109}, "O3": {"Vzz_1e21_V_per_m2": -1.84, "asymmetry": 0.45, "Vzz_axis": "at 86° to its shortest bond (to Zr)", "isotope": "17O", "quadrupole_coupling_size_MHz": 1.14, "highest_NQR_line_MHz": 0.329}}}, "ground_state": {"method": "r²SCAN", "program": "dft", "energy_above_hull_meV_per_atom": 91, "magnetic_order": "none"}, "notes_on_the_results": {"notes": ["By Löwdin's projections, O1's p orbital along the axis of Vzz holds 1.65 electrons, and the two across it 1.69 each on average; O2's p orbital along the axis of Vzz holds 1.64 electrons, and the two across it 1.66 each on average; O3's p orbital along the axis of Vzz holds 1.69 electrons, and the two across it 1.66 each on average. These counts move charge from anions to cations, so they compare only between sites with like neighbours, and to about 0.03 electron. In our tests an imbalance of under 0.2 electron followed the gradient poorly.", "Where the asymmetry is near 1, Vzz's sign and axis say little."]}, "run_times": {"this_property": ["r²SCAN single point with electric field gradients (13 atoms, 189 k-points): 14 s on 4 vCPUs (AMD EPYC).", "r²SCAN single point (13 atoms, 189 k-points): 21 s on 4 vCPUs (AMD EPYC).", "Together these used 2.3 vCPU-minutes."]}}